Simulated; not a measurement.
{"formula": "CsTi(C2O4)2·5H2O", "space_group": "P2_1/m", "property": "effective masses", "method": {"name": "r²SCAN+U+rVV10 without spin–orbit coupling or phonons, as the bare bands' conductivity masses, averaged over each edge's carriers at 300 K", "program": "The DFT code and BoltzTraP2 26.3.1"}, "notes": ["The layers lie in the bc plane.", "A carrier's mass is the harmonic mean over directions.", "The distance to the next band is the least at one k-point, among the states within 0.1 eV of the edge.", "A density-of-states mass is that of one band with both spins which would hold as many carriers.", "The moments are held in their order, which a real crystal may have lost at 300 K. Another order, even of nearly the same energy, can halve or double a heavy mass.", "Values are capped at 50 mₑ. A heavier mass is only rough, and the interpolation's noise can make it far too light.", "These masses can depend strongly on the U, and with the same U two codes differed by a quarter in one of our tests. Real carriers in such a crystal may hop as small polarons, which are left out.", "Coordinates of k are in the reciprocal axes of the conventional cell.", "The remaining notes are on the crystal's structure and ground state.", "r²SCAN+U+rVV10 can choose the wrong magnetic order, or give one to a crystal that really has none.", "A U can give moments to a compound with one d electron that really has none, as it does the metal SrVO₃, and VO₂, whose ions really pair."], "caution": "Some of these results are doubtful; see the notes after them.", "values": {"electron_mass_mₑ": 4.7, "electron_masses_by_direction_mₑ": {"along b": 2.2, "along c": 5.4, "normal to the bc plane": "over 50"}, "electron_mass_within_layers_mₑ": 3.1, "electron_density_of_states_mass_mₑ": 4.4, "effective_density_of_conduction_states_at_300_K_per_cm3": 2.3e+20, "conduction_bottom_at": "zone-boundary point k = (0.5, 0, 0)", "distance_to_the_next_conduction_band_of_its_spin_eV": 0.06, "distance_to_the_conduction_bottom_of_the_other_spin_eV": 0.14, "hole_mass_mₑ": "over 50", "hole_masses_by_direction_mₑ": {"along b": 26, "at 9° from the normal to the bc plane": "over 50", "at 9° from c": "over 50"}, "hole_mass_within_layers_mₑ": 49, "hole_density_of_states_mass_mₑ": 13, "effective_density_of_valence_states_at_300_K_per_cm3": 1.2e+21, "valence_top_at": "Γ", "distance_to_the_next_valence_band_of_its_spin_eV": 0.0, "distance_to_the_valence_top_of_the_other_spin_eV": 1.84}, "structure": {"cell": {"a": 6.222, "b": 11.469, "c": 7.958, "beta": 97.79}, "sites": [["Cs", "2e", 0.0597, 0.25, 0.2168], ["Ti", "2e", 0.3398, 0.25, 0.724], ["H", "4f", 0.0639, 0.678, 0.3724], ["H", "4f", 0.1898, 0.5308, 0.2332], ["H", "4f", 0.2416, 0.5049, 0.428], ["H", "4f", 0.3194, 0.679, 0.0602], ["H", "4f", 0.4649, 0.6817, 0.5553], ["C", "4f", 0.2708, 0.0316, 0.9077], ["C", "4f", 0.3405, 0.5102, 0.7405], ["O", "2e", 0.0191, 0.25, 0.61], ["O", "2e", 0.48, 0.25, 0.5021], ["O", "2e", 0.6447, 0.25, 0.8716], ["O", "4f", 0.1309, 0.5352, 0.341], ["O", "4f", 0.243, 0.5399, 0.0208], ["O", "4f", 0.248, 0.1407, 0.9168], ["O", "4f", 0.3622, 0.6155, 0.7142], ["O", "4f", 0.3708, 0.0729, 0.6404]], "relaxed_in": "r²SCAN+U+rVV10 (U = 1.4 eV on Ti)", "starting_structure": "a measured one from the Crystallography Open Database"}, "ground_state": {"method": "r²SCAN+U+rVV10", "program": "dft", "energy_above_hull_meV_per_atom": 39, "magnetic_order": "ferromagnetic", "kind_of_order_is_decided_in_this_method": false}, "notes_on_the_results": {"notes": ["The conduction band comes within 0.02 eV of its bottom at a point near k = (0.22, 0, 0) too.", "Electrons, whose edge lies at the zone-boundary point k = (0.5, 0, 0): 2.23 mₑ along b, 5.37 along c and 310 normal to the bc plane, with a harmonic mean of 4.71. Within the layers the mass runs from 2.23 mₑ along b to 5.37 along c, with a harmonic mean of 3.15. Their band comes within 0.02 eV of that edge at a point near k = (0.22, 0, 0), where the gap counts as direct. Their density-of-states mass, that of one band with both spins which would hold as many carriers as all their valleys do, is 4.44 mₑ. At the edge's own wavevector, the next band of its spin lies 0.31 eV higher. Among the states within 0.1 eV of the edge, that vertical distance falls to about 0.06 eV. The other spin's edge lies about 0.14 eV higher.", "The valence band comes within 0.02 eV of its top at a point near k = (0.22, 0, 0) too.", "Holes, whose edge lies at Γ: 25.5 mₑ along b, 580 at 9° from the normal to the bc plane and 730 at 9° from c, with a harmonic mean of 71. Within the layers the mass runs from 25.5 mₑ along b to 720 along c, with a harmonic mean of 49.2, or 33.8 with the heavier counted as 50. Their band comes within 0.02 eV of that edge at a point near k = (0.22, 0, 0), where the gap counts as direct. Their density-of-states mass, that of one band with both spins which would hold as many carriers as all their valleys do, is 13.4 mₑ. At the edge's own wavevector, the next band of its spin lies 0.06 eV lower. Among the states within 0.1 eV of the edge, that vertical distance falls to zero. The other spin's edge lies about 1.84 eV lower.", "A check of the slopes at some points suggests that the interpolation makes the holes about 8% too heavy.", "The remaining notes are on the crystal's structure and ground state.", "Its volume ends 6% smaller than in the measured structure from which it began. The calculation leaves out thermal and zero-point expansion.", "The magnetic order is undecided, since the lowest states are too close to rank with confidence.", "The gap depends on the order: in r²SCAN+U+rVV10 and on the same k-points, another state, with opposed spins and no net moment, has a gap that is 0.08 eV wider."], "on_the_method": {"known_error": "We have no test on magnets or on bands as narrow as its electrons' and holes', whose masses depend strongly on the functional and the U, and whose real carriers often hop as small polarons."}}, "run_times": {"this_property": ["r²SCAN+U+rVV10 single point with band energies, 7 runs (58 atoms, 72 k-points, spin-polarised): from 33 s (bands at 1 k-point) to 4.5 min (bands at 320 k-points) on 16 vCPUs (AMD EPYC), summing to 15 min.", "BoltzTraP2, band interpolation and Boltzmann transport (58 atoms, 11 bands, 515 irreducible k-points): 16 s on 4 vCPUs (Intel Xeon).", "Together these used 4.0 vCPU-hours."]}}